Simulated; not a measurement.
{"formula": "Rb2SrCaCl6", "space_group": "P2_1/c", "property": "spin–orbit splittings at the band edges", "method": {"name": "r²SCAN with spin–orbit coupling", "program": "dft", "known_error": "In our tests on 11 semiconductors with no atom heavier than tellurium, r²SCAN's split-off energies were typically 5% under the measured ones (in Carrier and Wei, arXiv:cond-mat/0403409), while its gaps are usually too narrow, and its spin splittings have had only one test against measurement (Sakano et al., arXiv:1205.3005)."}, "notes": ["The bands, and so the gap, were made self-consistent with spin–orbit coupling, with no atom moved.", "The crystal has an inversion, which with time reversal keeps every level twofold, so no band's spins are split.", "The remaining notes are on the crystal's structure and ground state.", "The gap of a halide in r²SCAN+rVV10 is typically 25 to 35% too narrow, by our tests."], "values": {"r²SCAN_gap_without_the_coupling_eV": 6.27, "r²SCAN_gap_with_the_coupling_eV": 6.24, "valence_top_at": "Γ", "conduction_bottom_at": "Γ", "valence_spin_splitting_meV": 0, "valence_spin_splitting_coefficient_α_eV_Å": 0, "conduction_spin_splitting_meV": 0, "conduction_spin_splitting_coefficient_α_eV_Å": 0}, "structure": {"cell": {"a": 7.417, "b": 7.785, "c": 13.025, "beta": 124.5}, "sites": [["Rb", "4e", 0.2719, 0.0673, 0.7506], ["Sr", "2a", 0, 0, 0], ["Ca", "2d", 0.5, 0, 0.5], ["Cl", "4e", 0.165, 0.0236, 0.2569], ["Cl", "4e", 0.2487, 0.6936, 0.0466], ["Cl", "4e", 0.3594, 0.2064, 0.048]], "relaxed_in": "r²SCAN+rVV10", "starting_structure": "a calculated one from the Alexandria database"}, "ground_state": {"method": "r²SCAN+rVV10", "program": "dft", "energy_above_hull_meV_per_atom": 19, "magnetic_order": "none"}, "notes_on_the_results": {"notes": ["Without the coupling, neither edge is a threefold level that lies clear of the other bands, so no split-off energy is given."]}, "run_times": {"this_property": ["r²SCAN single point (20 atoms, 18 k-points): 13 s on 4 vCPUs (Intel Xeon).", "r²SCAN single point (20 atoms, 72 k-points): 14 s on 16 vCPUs (Intel Xeon).", "r²SCAN single point with band energies, 2 runs (20 atoms, 18 k-points): 14 s (bands at 19 k-points) and 18 s (bands at 54 k-points) on 16 vCPUs (Intel Xeon).", "r²SCAN+SOC single point with band energies (20 atoms, 18 k-points, with a search for the band edges over many further k-points): 43 s on 16 vCPUs (Intel Xeon).", "Together these used 25 vCPU-minutes."]}}